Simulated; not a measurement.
{"formula": "CsTlNiBr6", "space_group": "P312", "property": "relaxed structure and formation energy", "method": {"name": "r²SCAN+U+rVV10 (U = 2.4 eV on Ni)", "program": "our DFT code", "known_error": "On oxides and halides with a U in our tests, it missed measured formation enthalpies by 0.03 eV per atom and volumes by 2% on average. Its competing phases and elements may have used any of our builds. Put on one zero, their energies agreed within 0.13 meV per atom in nine of ten, but about one magnetic run in fifty ended in another state."}, "notes": ["A learned potential took the relaxation's first steps, and DFT finished it. No distortion of lower symmetry was looked for, except any that an order of spins or orbitals brings, so the crystal may be unstable against one.", "The values with spin–orbit coupling rest on a further run, with no atom moved and the spins started along c. All the others leave it out. In our tests on six compounds, our DFT code and VASP differed by 0.01 eV per atom on average in the coupling's effect on the formation energy.", "The hull is built from a list of measured and predicted phases of these elements, in the same method. Most of those were relaxed by a learned potential and then loosely by DFT, which in a few left the potential's cell as it was.", "The energies of the metals with a U, and of O₂, F₂ and Cl₂, each have a shift that is fitted to measured formation enthalpies.", "The formation energy is relative to bcc Cs, hcp Tl, Ni's fitted energy and solid Br₂.", "Our list of phases has no other structure of this formula, so none was compared.", "In our tests on five chlorides and bromides, the gap in r²SCAN with a U was up to 1.5 eV too narrow.", "With spin–orbit coupling a gap in r²SCAN+U+rVV10 is usually too narrow, so it needn't be nearer the real one than the gap without.", "r²SCAN+U+rVV10 can choose the wrong magnetic order, or give one to a crystal that really has none."], "caution": "Some of these results are doubtful; see the notes after them.", "values": {"formation_energy_eV_per_atom": -0.916, "energy_above_hull_meV_per_atom": 59, "band_gap_eV": 1.99, "gap_is_direct": false, "least_direct_gap_eV": 2.01, "density_g_per_cm3": 4.42, "volume_Å3_per_atom": 36.57, "magnetic_order": "ferromagnetic", "kind_of_order_is_decided_in_this_method": false, "net_moment_μB_per_formula_unit": 2.0, "formation_energy_with_spin_orbit_eV_per_atom": -0.906, "band_gap_with_spin_orbit_eV": 1.87, "dimensions_of_bonding": 3, "is_polar": false, "nearest_neighbours_Å": {"Ni–Br": 2.57, "Tl–Br": 2.76, "Cs–Br": 3.56}, "neighbours": {"Cs": "6 Br at 3.56 Å", "Tl": "6 Br at 2.76 Å [TlBr₆ octahedron, angles 81 to 95°]", "Ni": "6 Br at 2.57 Å [NiBr₆ octahedron, angles 88 to 95°]", "Br": "1 Ni at 2.57 Å, 1 Tl at 2.76 Å (Ni–Br–Tl 95°) and 1 Cs at 3.56 Å"}, "shortest_distances_of_other_pairs_Å": {"Tl–Ni": 3.94}, "lowest_mixture_of_other_formulas": [{"formula": "Cs3Tl2Br9", "space_group": "R-3c", "share_of_atoms": 0.518, "formation_energy_eV_per_atom": -1.289, "structure_is_by_analogy": true}, {"formula": "NiBr2", "space_group": "R-3m", "share_of_atoms": 0.333, "formation_energy_eV_per_atom": -0.666, "structure_is_from": "the Materials Project"}, {"formula": "TlBr3", "space_group": "C2/m", "share_of_atoms": 0.148, "formation_energy_eV_per_atom": -0.577, "structure_is_by_analogy": true}], "energy_above_that_mixture_meV_per_atom": 59}, "structure": {"cell": {"a": 6.819, "c": 8.172}, "sites": [["Cs", "1a", 0, 0, 0], ["Tl", "1d", "1/3", "2/3", 0.5], ["Ni", "1f", "2/3", "1/3", 0.5], ["Br", "6l", 0.3727, 0.0218, 0.6861]], "relaxed_in": "r²SCAN+U+rVV10 (U = 2.4 eV on Ni)", "before_relaxation": {"source": "a calculated one from the Alexandria database", "space_group": "P312", "cell": {"a": 6.998, "c": 8.216}, "sites": [["Cs", "1a", 0, 0, 0], ["Tl", "1d", "1/3", "2/3", 0.5], ["Ni", "1f", "2/3", "1/3", 0.5], ["Br", "6l", 0.3843, 0.0279, 0.6849]]}}, "notes_on_the_results": {"notes": ["Another state ties with parallel spins, which are shown by convention.", "The lowest orders that were compared lie within 1 meV per magnetic atom of each other, so in this method the crystal would order only below about 10 K, if at all, unless other pairs of spins couple more strongly.", "Through its 6 Br, Tl shares edges with 3 Ni. Through its 6 Br, Ni shares edges with 3 Tl. That count leaves out Cs.", "The magnetic order is undecided, since the lowest states are too close to rank with confidence.", "The gap depends on the order: in r²SCAN+U+rVV10 and on the same k-points, another state, with opposed spins and no net moment, has a gap that is 0.05 eV wider.", "Occupations of the d shells' natural orbitals, out of 1 for each spin, with U = 2.4 eV on Ni: Ni, majority 1.00 × 5 and minority 1.00 × 2, 0.99, 0.19 × 2.", "The band gap is indirect, from a point near k = (0, 0, 0.26) to Γ. At their nearest, the two edges' k-points lie 0.20 Å⁻¹ apart. Both edges of the gap belong to the majority spin. The least direct gap within one spin lies at Γ. Here k is in the reciprocal axes of the conventional cell."]}, "run_times": {"relaxation_and_ground_state": ["The learned potential PET-OMat, first guess at the structure, which DFT may not use (9 atoms): 11 s on 4 vCPUs (AMD EPYC).", "Our DFT code, r²SCAN+U+rVV10 single point, 7 runs: from 9 s (9 atoms, 3×3×3 k-mesh, light settings) to 28 s (18 atoms, 12 k-points, spin-polarised, light settings) on 4 vCPUs (Intel Xeon), summing to 2.4 min.", "Our DFT code, r²SCAN+U+rVV10 relaxation, 4 runs (spin-polarised): from 12 s (9 atoms, 180 k-points, 2 steps) to 54 s (18 atoms, 90 k-points, 2 steps) on 16 vCPUs (Intel Xeon), summing to 94 s.", "Our DFT code, r²SCAN+U+rVV10 single point with band energies, 3 runs (9 atoms, 180 k-points, spin-polarised): from 13 s (bands at 21 k-points) to 18 s (bands at 12 k-points) on 16 vCPUs (Intel Xeon), summing to 49 s.", "Our DFT code, r²SCAN+U+rVV10 single point with band energies (9 atoms, 3×3×3 k-mesh, bands at 15 k-points, spin-polarised): 22 s on 4 vCPUs (Intel Xeon).", "Our DFT code, r²SCAN+U+rVV10+SOC single point with band energies, 2 runs (9 atoms, 3×3×3 k-mesh): 15 s (bands at 15 k-points) and 23 s (with a search for the band edges over many further k-points) on 16 vCPUs (Intel Xeon).", "Together these used 60 vCPU-minutes."]}}